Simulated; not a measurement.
{"material": "amorphous Ho₀.₇Si₀.₃O₁.₆₅ on 4H-SiC", "family": "amorphous insulators on GaN and silicon carbide", "design": {"channel": "4H-SiC", "host": "Ho", "guest": "Si", "share": 0.3, "nitrogen": 0}, "what": "one cell of amorphous Ho₀.₇Si₀.₃O₁.₆₅", "formula": "Ho28O66Si12", "method": "Quenched from the melt with the learned potential PET-MAD, which also gave the vibrations, and relaxed with its cell in r²SCAN (our DFT code). The gap with vibrations is from one snapshot, so its difference from the gap at rest is noisy. A gap is at Γ. It passes over one filled level for every 20 anions, and up to as many empty ones that are spread over fewer than ten atoms. The optical permittivity is from r²SCAN in VASP.", "check_against_measurements": {"summary": "Barriers for holes were compared with 18 photoemission values from three groups, mostly of simple oxides on GaN. A change of insulator within one group's values was 0.63 eV off, against 1.03 eV for predicting no change, but among the metal oxides alone it was hardly better than predicting no change. Barriers for electrons failed the same check (1.6 eV off, no better than no change), and oxynitrides, the interface's own dipole and the other properties are unchecked.", "properties": {"barrier for holes": {"bar": "missed, with an error in a change of 0.63 eV, where 0.5 was allowed and predicting no change gives 1.03", "least_change_taken_as_resolved": "0.65 eV"}}, "failed": {"barrier for electrons": "an error in a change of 1.63 eV, against a bar of 0.50 and 1.60 for predicting no change"}}, "known_limit": "Against 12 measured cases on GaN and SiC, ten of this method's conduction edges were within about 0.8 eV, as often high as low. MgO's was about 3 eV too low, and that of an oxide of Al and Ti 1.5 eV too high. So a change in the barrier for electrons between insulators was no better than predicting none. Where our DFT code holds a lanthanide's 4f shell in the core, it uses pslibrary's PAW files with an added f projector. That projector was set by agreement with VASP, so a repeat in VASP isn't wholly independent.", "caveats": ["The learned potential treated Ho as Y. DFT has Ho with its 4f shell in the core, so the edges leave out any 4f levels.", "By our own rule, a cell is partly crystallised if its cations' strongest Bragg peak is over half a perfect crystal's. Glassy ones have 0.15 to 0.4 of it, and some lie between.", "The hybrid's gaps of these glasses can miss those of real films by about 2 eV either way. Silica's is 9.9 eV against a measured 8.9 (Afanas'ev and Stesmans, 2000), and MgO's barriers on GaN are 2.3 eV for holes and 0.1 for electrons, against a measured 1.2 and 2.8 (Supardan and colleagues, 2019)."], "quench_ps": 13.8, "partly_crystallised": false, "density_g_cm3": 6.73, "optical_permittivity_zz": 3.291, "gap_ev": {"r2scan": 4.53, "hse06": 5.556, "dielectric_dependent_pbe0": 6.796, "dielectric_dependent_pbe0_with_vibrations": 6.581}, "cations": {"Ho": {"anions_around": 6.607, "median_bond_angstrom": 2.294}, "Si": {"anions_around": 4.0, "median_bond_angstrom": 1.637}}, "largest_force_left_ev_angstrom": 0.047, "structure_from_learned_potential": {"lattice_angstrom": [[11.536, 0.0, 0.0], [0.0, 11.536, 0.0], [0.0, 0.0, 11.536]], "sites_fractional": [["O", 0.3737, 0.9087, 0.055], ["Ho", 0.327, 0.6774, 0.2148], ["Ho", 0.1468, 0.4763, 0.4845], ["Si", 0.9319, 0.2685, 0.4324], ["Ho", 0.0165, 0.7052, 0.2371], ["Ho", 0.5023, 0.2841, 0.8818], ["O", 0.8401, 0.2605, 0.322], ["O", 0.1027, 0.3552, 0.6234], ["O", 0.155, 0.9968, 0.5029], ["O", 0.7775, 0.5235, 0.6078], ["O", 0.037, 0.1893, 0.3881], ["O", 0.3201, 0.5793, 0.3989], ["Si", 0.5504, 0.887, 0.2546], ["Si", 0.2281, 0.0548, 0.6059], ["O", 0.7178, 0.7693, 0.4756], ["Si", 0.7531, 0.2905, 0.8658], ["Ho", 0.1913, 0.9449, 0.0774], ["Ho", 0.7945, 0.8718, 0.3325], ["Ho", 0.76, 0.1114, 0.6176], ["Ho", 0.9808, 0.9299, 0.5481], ["O", 0.9145, 0.7808, 0.6489], ["O", 0.8975, 0.518, 0.8147], ["O", 0.6741, 0.6506, 0.956], ["O", 0.8976, 0.8032, 0.1206], ["O", 0.0952, 0.5345, 0.2913], ["Ho", 0.5755, 0.8154, 0.5656], ["Ho", 0.9833, 0.4481, 0.967], ["O", 0.8743, 0.2699, 0.8019], ["O", 0.0985, 0.2912, 0.9262], ["Si", 0.3059, 0.833, 0.714], ["O", 0.4785, 0.5531, 0.5743], ["O", 0.8086, 0.9269, 0.95], ["Si", 0.9209, 0.8504, 0.9886], ["O", 0.219, 0.3445, 0.319], ["O", 0.7052, 0.4651, 0.1809], ["Ho", 0.7033, 0.5647, 0.7781], ["O", 0.8994, 0.0158, 0.7178], ["Ho", 0.0108, 0.1096, 0.8632], ["Ho", 0.6786, 0.1344, 0.3267], ["O", 0.5739, 0.9367, 0.9459], ["O", 0.3121, 0.3206, 0.8976], ["O", 0.3328, 0.9596, 0.6448], ["O", 0.2567, 0.4796, 0.1402], ["Ho", 0.2173, 0.1412, 0.3543], ["Ho", 0.04, 0.6678, 0.7639], ["O", 0.5289, 0.3783, 0.0537], ["O", 0.0342, 0.9312, 0.9727], ["O", 0.4564, 0.1166, 0.9686], ["O", 0.6572, 0.2321, 0.1593], ["Ho", 0.462, 0.246, 0.5039], ["O", 0.3294, 0.3949, 0.5374], ["O", 0.9615, 0.408, 0.437], ["O", 0.4474, 0.2063, 0.7162], ["O", 0.2882, 0.5221, 0.727], ["O", 0.1983, 0.0995, 0.9503], ["O", 0.6287, 0.9719, 0.6737], ["O", 0.0307, 0.579, 0.5916], ["Ho", 0.9223, 0.409, 0.6549], ["O", 0.9674, 0.8108, 0.3956], ["Ho", 0.885, 0.4532, 0.2613], ["Ho", 0.8642, 0.6533, 0.5073], ["O", 0.8453, 0.6304, 0.3113], ["O", 0.4795, 0.5869, 0.8085], ["O", 0.5479, 0.0038, 0.1612], ["Ho", 0.4016, 0.3287, 0.2126], ["O", 0.2666, 0.2477, 0.1086], ["O", 0.646, 0.742, 0.7237], ["O", 0.3915, 0.8565, 0.8216], ["O", 0.2919, 0.1632, 0.5422], ["O", 0.8805, 0.2426, 0.5579], ["O", 0.7651, 0.3534, 0.9958], ["Ho", 0.2522, 0.3002, 0.6998], ["Si", 0.6625, 0.3601, 0.1002], ["Ho", 0.2953, 0.5235, 0.9402], ["Si", 0.4783, 0.9946, 0.0354], ["O", 0.4846, 0.4126, 0.3798], ["O", 0.1282, 0.0527, 0.2143], ["O", 0.8071, 0.0361, 0.2196], ["O", 0.3776, 0.7294, 0.6434], ["O", 0.9185, 0.7533, 0.8878], ["O", 0.1731, 0.806, 0.7285], ["O", 0.6045, 0.9511, 0.3686], ["O", 0.6592, 0.3747, 0.8008], ["O", 0.1216, 0.5651, 0.913], ["Ho", 0.5134, 0.7428, 0.9293], ["Ho", 0.7315, 0.067, 0.0425], ["Ho", 0.7527, 0.6528, 0.1215], ["Si", 0.403, 0.5931, 0.6901], ["O", 0.178, 0.7744, 0.173], ["O", 0.3942, 0.6498, 0.0401], ["O", 0.4122, 0.1835, 0.3299], ["O", 0.9029, 0.1442, 0.0202], ["O", 0.039, 0.355, 0.166], ["O", 0.9237, 0.5611, 0.1059], ["Ho", 0.4854, 0.0251, 0.7817], ["Ho", 0.7912, 0.8596, 0.7696], ["O", 0.6348, 0.1898, 0.4981], ["O", 0.4343, 0.8182, 0.282], ["Ho", 0.9662, 0.1493, 0.1965], ["Si", 0.1525, 0.4226, 0.2206], ["Si", 0.4069, 0.492, 0.4647], ["Si", 0.2197, 0.2355, 0.978], ["O", 0.8254, 0.0118, 0.4705], ["O", 0.6752, 0.172, 0.8798], ["O", 0.162, 0.1109, 0.7149], ["O", 0.6518, 0.8032, 0.2008]]}, "structure_after_r2scan": {"lattice_angstrom": [[11.741, -0.245, 0.096], [-0.245, 11.453, 0.132], [0.096, 0.132, 11.038]], "sites_fractional": [["O", 0.3545, 0.9371, 0.0943], ["Ho", 0.3136, 0.6867, 0.2139], ["Ho", 0.1635, 0.4808, 0.5051], ["Si", 0.9454, 0.254, 0.4312], ["Ho", 0.0126, 0.7118, 0.2264], ["Ho", 0.4954, 0.2911, 0.8852], ["O", 0.8521, 0.253, 0.3201], ["O", 0.1095, 0.355, 0.6491], ["O", 0.1765, 0.9792, 0.4689], ["O", 0.7925, 0.5313, 0.6088], ["O", 0.0367, 0.1597, 0.3934], ["O", 0.3228, 0.5666, 0.39], ["Si", 0.5536, 0.8715, 0.2695], ["Si", 0.2287, 0.043, 0.5836], ["O", 0.7498, 0.7891, 0.5256], ["Si", 0.7449, 0.2882, 0.8616], ["Ho", 0.1799, 0.9459, 0.0494], ["Ho", 0.7961, 0.8682, 0.3381], ["Ho", 0.7545, 0.1195, 0.6295], ["Ho", 0.9892, 0.9659, 0.5287], ["O", 0.9563, 0.8008, 0.6377], ["O", 0.9067, 0.5085, 0.8178], ["O", 0.6624, 0.6231, 0.9709], ["O", 0.8871, 0.7964, 0.1094], ["O", 0.1012, 0.5491, 0.2944], ["Ho", 0.5803, 0.8122, 0.5708], ["Ho", 0.989, 0.4481, 0.9754], ["O", 0.8594, 0.2635, 0.7885], ["O", 0.0933, 0.2894, 0.9407], ["Si", 0.3152, 0.8475, 0.728], ["O", 0.4751, 0.5811, 0.5656], ["O", 0.7914, 0.9131, 0.9291], ["Si", 0.9039, 0.8441, 0.9694], ["O", 0.2125, 0.3472, 0.3289], ["O", 0.7151, 0.4492, 0.1965], ["Ho", 0.73, 0.5635, 0.7921], ["O", 0.8936, 0.021, 0.7071], ["Ho", 0.9992, 0.1089, 0.8464], ["Ho", 0.6908, 0.12, 0.3366], ["O", 0.5621, 0.9344, 0.9697], ["O", 0.3094, 0.3336, 0.8984], ["O", 0.3315, 0.9744, 0.6529], ["O", 0.2542, 0.4796, 0.1385], ["Ho", 0.217, 0.1415, 0.3229], ["Ho", 0.0533, 0.6726, 0.7591], ["O", 0.5373, 0.3673, 0.0685], ["O", 0.0164, 0.9311, 0.9478], ["O", 0.464, 0.1233, 0.9835], ["O", 0.6707, 0.2139, 0.1611], ["Ho", 0.461, 0.2452, 0.5], ["O", 0.3446, 0.3933, 0.5565], ["O", 0.9877, 0.3922, 0.4366], ["O", 0.4426, 0.2043, 0.7209], ["O", 0.2525, 0.5716, 0.6689], ["O", 0.2056, 0.1121, 0.9161], ["O", 0.6305, 0.9649, 0.6784], ["O", 0.031, 0.5774, 0.5895], ["Ho", 0.9286, 0.4085, 0.6501], ["O", 0.969, 0.8292, 0.3808], ["Ho", 0.8892, 0.453, 0.2755], ["Ho", 0.8873, 0.6675, 0.5103], ["O", 0.8442, 0.6332, 0.3209], ["O", 0.4314, 0.5937, 0.8071], ["O", 0.5513, 0.9975, 0.1851], ["Ho", 0.3954, 0.3465, 0.2137], ["O", 0.2624, 0.2383, 0.1164], ["O", 0.6405, 0.731, 0.745], ["O", 0.4021, 0.8681, 0.8365], ["O", 0.2868, 0.1653, 0.5322], ["O", 0.8873, 0.2366, 0.5615], ["O", 0.7653, 0.3483, 0.9951], ["Ho", 0.2469, 0.2645, 0.7038], ["Si", 0.6691, 0.3467, 0.1105], ["Ho", 0.2906, 0.5356, 0.9416], ["Si", 0.4719, 0.0005, 0.06], ["O", 0.4901, 0.4155, 0.3816], ["O", 0.1127, 0.0527, 0.1845], ["O", 0.8077, 0.0234, 0.2135], ["O", 0.3871, 0.7606, 0.6387], ["O", 0.9021, 0.7408, 0.8698], ["O", 0.1904, 0.807, 0.7651], ["O", 0.6085, 0.9273, 0.3919], ["O", 0.6562, 0.3797, 0.8015], ["O", 0.121, 0.5709, 0.9174], ["Ho", 0.5282, 0.7365, 0.9204], ["Ho", 0.7248, 0.0507, 0.0377], ["Ho", 0.7494, 0.6417, 0.1338], ["Si", 0.3819, 0.6177, 0.6728], ["O", 0.1697, 0.7782, 0.1518], ["O", 0.3944, 0.6587, 0.0435], ["O", 0.4047, 0.1931, 0.3207], ["O", 0.8914, 0.1356, 0.0049], ["O", 0.037, 0.3614, 0.1743], ["O", 0.9215, 0.561, 0.1119], ["Ho", 0.4998, 0.0324, 0.7936], ["Ho", 0.8007, 0.8516, 0.7328], ["O", 0.6293, 0.1859, 0.503], ["O", 0.4387, 0.7987, 0.2978], ["Ho", 0.9581, 0.1454, 0.1826], ["Si", 0.1493, 0.4306, 0.2309], ["Si", 0.4123, 0.4935, 0.4668], ["Si", 0.2163, 0.2393, 0.9797], ["O", 0.8182, 0.0254, 0.4634], ["O", 0.6642, 0.1666, 0.8674], ["O", 0.1322, 0.0841, 0.6784], ["O", 0.6539, 0.7924, 0.2129]]}, "run_times": ["r²SCAN and HSE06 on the channel's crystal in our DFT code (8 atoms): 8 s on 16 vCPUs (Intel Xeon).", "melt, quench and vibrations of the glass with PET-MAD, 6 runs (106 atoms): 1,112 to 1,254 s each on 4 vCPUs (Intel Xeon).", "r²SCAN relaxation of the glass in our DFT code, 6 runs (106 atoms): 149 to 570 s each on 16 vCPUs (Intel Xeon).", "levels of the glass in our DFT code, once with HSE06 and twice with dielectric-dependent PBE0, 6 runs (106 atoms): 219 to 555 s each on 16 vCPUs (AMD EPYC, Intel Xeon).", "melt and quench of the insulator on the channel with PET-MAD, 10 runs (278 atoms): 592 to 1,473 s each on 16 vCPUs (AMD EPYC, Intel Xeon).", "r²SCAN relaxation of the stack in our DFT code, 10 runs (374 atoms): 213 to 825 s each on 16 vCPUs (AMD EPYC, Intel Xeon)."]}